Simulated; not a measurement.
{"formula": "CoTiO3", "space_group": "R-3", "property": "relaxed structure and ground state", "method": {"name": "r²SCAN", "program": "ABINIT 10.8.3", "in_general": "The crystal is relaxed with density functional theory in ABINIT, a plane-wave PAW code, using r²SCAN, a meta-GGA functional, with spin. DFT starts from a learned potential's guess (PET-MAD or PET-OMat) where that lies near the starting structure, and from the starting structure too where the guess goes far. A few collinear magnetic orders are tried wherever a moment survives, and the relaxation keeps the starting symmetry unless such an order lowers it. All this is at 0 K, for perfectly ordered crystals, without zero-point energy, spin–orbit coupling, a Hubbard U or long-range dispersion forces. ABINIT's PAW files are the JTH set, which was made with PBE.", "caveats": ["With this program's PAW files, the formation energies of some oxides, nitrides and fluorides lay 0.04 to 0.07 eV per atom from another program's in tests."]}, "caution": "Some of these results are doubtful; see the notes after them.", "structure": {"cell": {"a": 5.058, "c": 13.843}, "sites": [["Co", "6c", 0, 0, 0.1448], ["Ti", "6c", 0, 0, 0.3554], ["O", "18f", 0.0187, 0.3694, 0.9201]], "relaxed_in": "r²SCAN", "starting_structure": "a measured one from the Crystallography Open Database", "before_relaxation": {"space_group": "R-3", "cell": {"a": 5.065, "c": 13.92}, "sites": [["Co", "6c", 0, 0, 0.1451], ["Ti", "6c", 0, 0, 0.3535], ["O", "18f", 0.0203, 0.3777, 0.9217]]}}, "values": {"volume_Å3_per_atom": 10.22, "density_g_per_cm3": 5.03, "formation_energy_eV_per_atom": -2.464, "band_gap_eV": 1.34, "least_direct_gap_eV": 1.4, "magnetic_order": "antiferromagnetic", "net_spin_moment_μB_per_formula_unit": 0.0, "largest_atomic_spin_moment_μB": 2.53}, "measured": ["Measured at an unlisted temperature: a = 5.065 Å and c = 13.920 Å (Newnham et al., Acta Crystallographica 17, 240, 1964; COD 2310633). The relaxed volume is 0.8% smaller. In the measured cell, the relaxed fractional coordinates put every atom within 0.05 Å of its measured place."], "notes_on_the_results": {"notes": ["Relaxed CoTiO₃: space group R-3, 10 atoms in the primitive cell, 10.22 Å³ per atom, 5.03 g/cm³", "Neighbours: Co has 6 O (3 at 2.03 and 3 at 2.16 Å) [CoO₆ octahedron, angles 77 to 102°]. Ti has 6 O (3 at 1.88 and 3 at 2.10 Å) [TiO₆ octahedron, uneven bonds, angles 80 to 103°]. O has 2 Ti at 1.88 and 2.10 Å and 2 Co at 2.03 and 2.16 Å. The shortest Co–Ti distance is 2.92 Å, Co–Co 2.98 Å and Ti–Ti 2.98 Å.", "Formation energy: −2.464 eV per atom, from ferromagnetic fcc Co (space group Fm-3m, lower in r²SCAN than its usual form), ω-Ti (space group P6/mmm, lower in r²SCAN than its usual form) and O₂ molecules.", "Magnetism: antiferromagnetic, with no net moment. Spins are parallel out to 2.98 Å, and opposed in all of the Co–Co pairs at 4.01 Å and in none at 5.06 Å. The moments within atomic spheres, whose radii are about 0.4 of each atom's shortest bond and so grow with it, are Co ±2.53, Ti ±0.04, O ±0.07 μB.", "This is the lowest state found from 11 collinear starts. On the structure relaxed from parallel spins, rougher runs with fewer k-points give the states these energies in meV per Co, by the share of Co–Co pairs that are opposed: this order (none at 2.98 Å and all at 4.01 Å), −933; 1/3 at 2.98 Å and none at 4.01 Å, −924; half at 2.98 Å and half at 4.01 Å, −918; 2/3 at 2.98 Å and none at 4.01 Å, −916; all at 2.98 Å and none at 4.01 Å, −905; parallel, 0. With each relaxed and with the full k-points, this state lies 5.3 meV per Co below parallel spins. The list leaves out further states, from −914 up.", "The list's differences are far larger than the final runs', so its states probably have other fillings of the orbitals, and those differences aren't couplings of the spins.", "Band gap (r²SCAN): 1.34 eV, indirect. The least direct gap is 1.40 eV. That is in the zone of the magnetic cell, which is twice as large as the crystal's primitive cell and folds its bands."]}, "run_times": {"this_calculation": ["ABINIT, r²SCAN single point, 22 runs: from 58 s (10 atoms, 50 k-points, light settings) to 6.9 h (20 atoms, 256 k-points, spin-polarised) on 16 vCPUs, summing to 52 h.", "The learned potential PET-OMat, finite-difference Hessian to precondition DFT's relaxation, 5 runs: from 8 s to 10 s (both of those: 20 atoms) on 4 vCPUs (AMD EPYC), summing to 45 s.", "ABINIT, r²SCAN relaxation, 6 runs (spin-polarised): from 11 min (10 atoms, 448 k-points, 1 step) to 4.8 h (20 atoms, 32 k-points, 2 steps) on 16 vCPUs, summing to 14 h.", "ABINIT, r²SCAN single point with band energies (20 atoms, 256 k-points, bands at 64 k-points, spin-polarised): 6.5 h on 16 vCPUs (Intel Xeon).", "Together these used 1156 vCPU-hours."]}}